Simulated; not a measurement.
{"formula": "Y11Ag4In9", "space_group": "Cmmm", "property": "orbital make-up of the electronic states", "method": {"name": "r²SCAN, with Löwdin's projections of the states", "program": "our DFT code", "known_error": "In our tests on 61 crystals, our DFT code and VASP agreed within 0.05 eV on a centre and 1 point on a share nine times in ten, but another choice of orbitals often changes a share by 10 to 60% of itself, and typically moves a centre by 0.1 eV, or by 0.3 for an early metal's d and 0.7 for a metal's p."}, "notes": ["Our DFT code projects the states on free atoms' orbitals, made orthogonal by Löwdin's method, and our own script averages over energy, so counts and shares are approximate.", "A shell's centre is the mean energy of the middle 80% of its filled states, over all its element's atoms, and its marks are the means around their 10% and 90% points. Its count includes its share of the bonds, so a formally empty shell has one too.", "Energies are from the Fermi level, and states are counted down to −12 eV, or −17 for Y 4d, In 5s and In 5p. A shell may have gaps between its marks, so its centre is a mean and needn't be a level. Weight in a distant band can pull a mark far out, and the centre too.", "Densities of states are of both spins, and are converged to about 5%, except beside narrow peaks and in dips. Those at the Fermi level are averaged over about 0.1 eV, so beside a steep edge they take in its tail.", "The rest of the states lies in shells that aren't named, such as most elements' outer s, or in no orbital, as between the atoms. Most metals' empty p shells aren't projected on, so their neighbours' counts and shares take in part of that weight.", "The d shell of Y is wide enough to take in part of the neighbours' states, so its weight in the filled states and at the Fermi level can be too high.", "These states are calculated without spin–orbit coupling, which would split In 5p."], "structure": {"cell": {"a": 14.682, "b": 22.111, "c": 3.742}, "sites": [["Y", "2a", 0, 0, 0], ["Y", "4g", 0.3, 0, 0], ["Y", "4i", 0, 0.1615, 0], ["Y", "4i", 0, 0.3672, 0], ["Y", "8p", 0.2384, 0.1734, 0], ["Ag", "8q", 0.1511, 0.4, 0.5], ["In", "2c", 0.5, 0, 0.5], ["In", "8q", 0.1061, 0.2624, 0.5], ["In", "8q", 0.1421, 0.0728, 0.5]], "relaxed_in": "r²SCAN", "starting_structure": "a calculated one from the Alexandria database"}, "values": {"filled_shells": {"Y 4d": {"electrons_per_atom": 2.1, "centre_eV": -2.01, "lower_mark_eV": -5.7, "upper_mark_eV": -0.2}, "Ag 4d": {"electrons_per_atom": 9.7, "centre_eV": -5.67, "lower_mark_eV": -6.1, "upper_mark_eV": -5.2}, "In 5s": {"electrons_per_atom": 1.2, "centre_eV": -5.84, "lower_mark_eV": -7.4, "upper_mark_eV": -3.0}, "In 5p": {"electrons_per_atom": 2.4, "centre_eV": -2.18, "lower_mark_eV": -5.3, "upper_mark_eV": -0.6}}, "states_at_the_fermi_level_per_eV_per_atom": 0.59, "mean_states_per_eV_per_atom_in_ranges_from_the_fermi_level": {"−1.5 to 0 eV": 0.58, "−0.3 to 0 eV": 0.61, "0 to 0.3 eV": 0.53, "0 to 1.5 eV": 0.72}, "shares_at_the_fermi_level_percent": {"Y 4d": 68, "In 5p": 20, "In 5s": 2, "Ag 4d": 2, "the rest": 9}, "states_at_the_fermi_level_per_eV_per_atom_of_its_element": {"Y 4d": 0.87, "Ag 4d": 0.062, "In 5s": 0.031, "In 5p": 0.31}}, "ground_state": {"method": "r²SCAN", "program": "our DFT code", "energy_above_hull_meV_per_atom": 7, "magnetic_order": "none"}, "notes_on_the_results": {"notes": ["Within 1.5 eV of the Fermi level the density of states, per eV and atom and averaged over about 0.1 eV, is highest (1.00) at the upper end of that range. Within 1.5 eV of the Fermi level it is lowest (0.48) at −0.65 eV."]}, "run_times": {"this_property": ["Our DFT code, r²SCAN single point with density of states (24 atoms, 90 k-points, 648-point k-mesh for the density of states): 88 s on 16 vCPUs (AMD EPYC)."]}}